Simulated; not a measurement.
{"formula": "LaPtGe", "space_group": "I4_1md", "property": "surface energy and work function", "of": {"face": "(1 0 1)", "terminations": ["half a plane of La, with Pt at 0.68 Å beneath it as cut", "half a plane of La, with La at 1.03 Å and Ge at 1.73 Å beneath it as cut"]}, "method": {"name": "r²SCAN on a slab", "program": "dft", "known_error": "In our r²SCAN tests, work functions were 0.2 eV too low on average and up to 0.7 (37 faces of 16 crystals), and five elements' mean surface energies within 21% of measurement; compounds' are untested."}, "notes": ["The surface stress is rough: in our test on one face of a metal, it went from 0.8 to 1.9 N/m with the mesh and the thickness.", "The cut leaves half of one plane on each side, and a face that ends in a whole plane can have very different values.", "The cut breaks 17.9 La–Pt (3.28 to 3.29 Å), 14.9 La–Ge (3.27 to 3.33 Å) and 3.0 Pt–Ge (2.49 Å) bonds per nm², for the two new faces together.", "The slab's two sides differ, so its energy and stress are their means, and any pair of numbers is in the order of the terminations.", "The slab is bare and stoichiometric. A learned potential (PET-OMat) chose its cut and starting positions, from which r²SCAN relaxed it, with its middle held. A reconstruction may have been missed, and no other thickness was tried.", "The values leave out spin–orbit coupling."], "values": {"mean_surface_energy_J_per_m2": 1.28, "work_function_eV": [3.38, 2.26], "mean_tensile_surface_stress_averaged_over_directions_N_per_m": 0.4, "outer_atoms_move_out_from_slab_middle_A": [{"La": -0.32}, {"La": -0.38}]}, "structure": {"cell": {"a": 4.289, "c": 15.044}, "sites": [["La", "4a", 0, 0, 0], ["Pt", "4a", 0, 0, 0.4146], ["Ge", "4a", 0, 0, 0.5808]], "relaxed_in": "r²SCAN", "starting_structure": "a calculated one from the Materials Project", "slab": {"atoms": 48, "thickness_A": 16.5, "surface_cell": {"a": 8.11, "b": 8.58, "gamma": 74.7}}}, "ground_state": {"method": "r²SCAN", "program": "dft", "energy_above_hull_meV_per_atom": 0, "magnetic_order": "none"}, "notes_on_the_results": {"notes": ["Another cut of this face gives 1.24 J/m², as the mean of its two sides."]}, "run_times": {"this_property": ["The learned potential PET-OMat, first guess at the structure, which DFT may not use (6 atoms): 8 s on 4 vCPUs (AMD EPYC).", "The learned potential PET-OMat, screening and relaxations of candidate slabs, 3 runs (at most 112 atoms): from 35 s (1 face) to 1.7 min (12 faces) on 16 vCPUs, summing to 3.1 min.", "r²SCAN relaxation in a fixed cell, 5 runs (cell with vacuum): from 15 s (12 atoms, 81 k-points, 4 steps) to 5.5 min (48 atoms, 25 k-points, 6 steps) on 16 vCPUs (AMD EPYC), summing to 10 min.", "r²SCAN single point, 7 runs: from 20 s (12 atoms, 169 k-points, cell with vacuum) to 4.4 min (48 atoms, 49 k-points, cell with vacuum) on 16 vCPUs (AMD EPYC), summing to 11 min.", "r²SCAN single point, 3 runs (6 atoms): from 94 s (1,521 k-points) to 2.9 min (1,512 k-points) on 4 vCPUs (AMD EPYC), summing to 7.2 min.", "Together these used 7.0 vCPU-hours.", "These runs were for 5 cuts of its faces together."]}}